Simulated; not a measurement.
{"formula": "Rb8O3I2", "space_group": "C2/m", "property": "relaxed structure and formation energy", "method": {"name": "r²SCAN+rVV10", "program": "dft"}, "notes": ["A learned potential took the relaxation's first steps, and DFT finished it. No distortion of lower symmetry was looked for, except any that an order of spins or orbitals brings, so the crystal may be unstable against one.", "The values with spin–orbit coupling rest on a further run, with no atom moved. All the others leave it out.", "The hull is built from a list of measured and predicted phases of these elements, in the same method. Most of those were relaxed by a learned potential and then loosely by DFT, which in a few left the potential's cell as it was.", "A label such as Rb1 counts that element's sites, in the structure's order.", "The formation energy is relative to bcc Rb, O₂ molecules and solid I₂.", "Our list of phases has no other structure of this formula, so none was compared."], "caution": "Some of these results are doubtful; see the notes after them.", "structure": {"cell": {"a": 17.062, "b": 8.457, "c": 7.248, "beta": 107.71}, "sites": [["Rb", "4i", 0.086, 0, 0.3938], ["Rb", "4i", 0.3945, 0, 0.492], ["Rb", "8j", 0.0875, 0.2152, 0.8768], ["O", "2a", 0, 0, 0], ["O", "4h", 0, 0.2584, 0.5], ["I", "4i", 0.271, 0, 0.8276]], "relaxed_in": "r²SCAN+rVV10", "before_relaxation": {"source": "a calculated one from the Alexandria database", "space_group": "C2/m", "cell": {"a": 17.475, "b": 8.746, "c": 7.417, "beta": 108.34}, "sites": [["Rb", "4i", 0.0852, 0, 0.3935], ["Rb", "4i", 0.4, 0, 0.5113], ["Rb", "8j", 0.0878, 0.2127, 0.8762], ["O", "2a", 0, 0, 0], ["O", "4h", 0, 0.2587, 0.5], ["I", "4i", 0.2728, 0, 0.8307]]}}, "values": {"formation_energy_eV_per_atom": -1.28, "energy_above_hull_meV_per_atom": 54, "cohesive_energy_eV_per_atom": 2.67, "band_gap_eV": 1.03, "gap_is_direct": false, "least_direct_gap_eV": 1.08, "density_g_per_cm3": 3.29, "volume_Å3_per_atom": 38.32, "magnetic_order": "none", "formation_energy_with_spin_orbit_eV_per_atom": -1.276, "band_gap_with_spin_orbit_eV": 1.03, "least_direct_gap_with_spin_orbit_eV": 1.08, "dimensions_of_bonding": 3, "is_polar": false, "nearest_neighbours_Å": {"Rb–O": 2.67, "Rb–I": 3.62}, "neighbours": {"Rb1": "3 O (1 at 2.78 and 2 at 2.87 Å), 3 Rb (2 at 3.52 and 1 at 3.71 Å) and 1 I at 3.72 Å [RbO₃I, with angles of 97, 98, 99 and 156°]", "Rb2": "2 O at 2.71 Å (98° apart), 3 Rb (1 at 3.57 and 2 at 3.68 Å) and 1 I at 3.67 Å", "Rb3": "2 O at 2.67 and 2.71 Å (104° apart), 3 Rb (1 at 3.52, 1 at 3.64 and 1 at 3.68 Å) and 2 I at 3.62 and 3.73 Å [RbO₂I₂, with angles of 87 to 127°]", "O1": "6 Rb (4 at 2.67 and 2 at 2.78 Å)", "O2": "6 Rb (4 at 2.71 and 2 at 2.87 Å)", "I": "6 Rb at 3.62 to 3.73 Å"}, "lowest_mixture_of_other_formulas": [{"formula": "Rb3OI", "space_group": "P6_3/mmc", "share_of_atoms": 0.769, "formation_energy_eV_per_atom": -1.397}, {"formula": "Rb2O", "space_group": "Fm-3m", "share_of_atoms": 0.231, "formation_energy_eV_per_atom": -1.123, "structure_is_from": "the Materials Project"}], "energy_above_that_mixture_meV_per_atom": 54}, "notes_on_the_results": {"notes": ["The relaxed crystal is itself among the listed phases, one from Alexandria.", "No moments survive from a start with parallel spins.", "The band gap is indirect, from the zone-boundary point k = (0.5, 0.5, 0) to Γ. The least direct gap lies at Γ. Here k is in the reciprocal axes of the conventional cell.", "At its size, the gap in r²SCAN+rVV10 is typically 20 to 40% too narrow, by our tests, and can be under half the real one."], "on_the_method": {"known_error": "On compounds with a large volume per atom in our tests, it missed measured formation enthalpies by 0.06 eV per atom and volumes by 1.7% on average. Its competing phases and elements may have used any of our builds. Put on one zero, their energies agreed within 0.13 meV per atom in nine of ten, but about one magnetic run in fifty ended in another state."}}, "run_times": {"relaxation_and_ground_state": ["The learned potential PET-MAD, first guess at the structure, which DFT may not use (13 atoms): 17 s on 4 vCPUs (AMD EPYC).", "r²SCAN+rVV10 single point, 2 runs (13 atoms): 12 s (16 k-points) and 30 s (24 k-points, spin-polarised) on 4 vCPUs (Intel Xeon).", "r²SCAN+rVV10 relaxation, 2 runs (13 atoms): 12 s (80 k-points, 2 steps) and 15 s (48 k-points, 7 steps) on 16 vCPUs.", "r²SCAN+rVV10 single point with band energies, 3 runs (13 atoms, 24 k-points): from 7 s (bands at 21 k-points) to 10 s (bands at 15 k-points) on 16 vCPUs (Intel Xeon), summing to 27 s.", "r²SCAN+rVV10+SOC single point with band energies (13 atoms, 16 k-points, bands at 11 k-points): 17 s on 16 vCPUs (Intel Xeon).", "Together these used 23 vCPU-minutes."]}}